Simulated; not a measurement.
{"formula": "La2Fe2O3S2", "space_group": "I4/mmm", "property": "pair of antisites", "of": {"defect": "Fe and La on each other's sites", "charge": 0}, "method": {"name": "r²SCAN supercell, relaxed in a fixed cell", "program": "dft", "known_error": "It wasn't checked against measurement; in our tests larger cells changed it by up to 0.52 eV, and may change it by more where the two atoms aren't neighbours or leave their sites."}, "notes": ["Two nearby atoms of unlike elements, from among Fe and La, were exchanged in an antiferromagnetic supercell of 72 atoms that repeats every 11.0 Å, and all atoms were relaxed in the fixed cell.", "Only the neutral defect was calculated, though in a crystal with a gap a charged one may cost less.", "The remaining notes are on the crystal's structure and ground state.", "r²SCAN can choose the wrong magnetic order, or give one to a crystal that really has none.", "r²SCAN puts the magnetic metals Cr, Fe and Co too low in energy beside many of their compounds, so this crystal's energy above the hull may be too high."], "caution": "The crystal's structure or ground state is in some doubt; see the notes after the results.", "values": {"energy_to_exchange_two_nearby_atoms_eV": 3.28}, "structure": {"cell": {"a": 4.027, "c": 18.016}, "sites": [["La", "4e", 0, 0, 0.1809], ["Fe", "4c", 0, 0.5, 0], ["O", "2a", 0, 0, 0], ["O", "4d", 0, 0.5, 0.25], ["S", "4e", 0, 0, 0.408]], "relaxed_in": "r²SCAN", "starting_structure": "a calculated one from the Open Quantum Materials Database"}, "ground_state": {"method": "r²SCAN", "program": "dft", "energy_above_hull_meV_per_atom": 30, "magnetic_order": "antiferromagnetic"}, "notes_on_the_results": {"notes": ["The cheapest pair is Fe–La (3.83 Å), whose exchange takes 3.28 eV.", "The mean distance to the atoms that were nearest to each site goes from 2.01 to 2.31 Å with La on Fe's site (2 O) and from 2.37 to 1.99 Å with Fe on La's site (4 O). The distances that shorten by 0.4 Å or more, to under 3.6 Å, are 4 Fe–La from 3.78 to 3.31 Å, 1 La–O from 3.26 to 2.84 Å, 1 Fe–Fe from 4.03 to 3.59 Å and 1 Fe–S from 4.09 to 3.24 Å. One Fe atom moves by 0.9 Å.", "The exchanged atoms' moments: Fe +3.4 μB, against −3.2 on its own site. Each is counted in a sphere whose size follows the atom's shortest bond, so part of a change can come from that. It has a net moment of 8.00 μB. The crystal's gap in r²SCAN is 0.64 eV, and the swap leaves 1.0 empty states in it, about 0.3 eV above the valence band. Further empty levels lie down to about 0.1 eV under the conduction band, and its filled levels lie up to about 0.2 eV above the valence band.", "A learned potential (PET-OMat) gave DFT its first guesses. It finds the crystal itself ready to distort, which may be its own error, so it didn't look for other minima, and one may be lower. Also relaxed: another Fe–La (3.83 Å), 0.01 eV higher.", "The remaining notes are on the crystal's structure and ground state.", "Without a U, the gap in r²SCAN of a compound with moments on an open d shell can be several times too narrow."]}, "run_times": {"this_property": ["The learned potential PET-OMat, relaxations of a supercell with an antisite pair (72 atoms, 2 defect positions): 82 s on 16 vCPUs (AMD EPYC).", "r²SCAN relaxation in a fixed cell, 5 runs (72 atoms, 8 k-points, spin-polarised): from 64 s (6 steps) to 3.6 min (10 steps) on 16 vCPUs, summing to 11 min.", "r²SCAN single point, 8 runs (spin-polarised): from 11 s (36 atoms, 16 k-points) to 3.8 min (72 atoms, 8 k-points) on 16 vCPUs, summing to 14 min.", "Together these used 7.0 vCPU-hours.", "Its runs, timed or not, include those on the perfect crystal."]}}